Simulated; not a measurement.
{"formula": "CuGe12Si16P3", "space_group": "P1", "property": "spin–orbit splittings at the band edges", "method": {"name": "r²SCAN with spin–orbit coupling", "program": "dft", "known_error": "In our tests on 11 semiconductors with no atom heavier than tellurium, r²SCAN's split-off energies were typically 5% under the measured ones (in Carrier and Wei, arXiv:cond-mat/0403409), while its gaps are usually too narrow, and its spin splittings have had only one test against measurement (Sakano et al., arXiv:1205.3005)."}, "notes": ["The bands, and so the gap, were made self-consistent with spin–orbit coupling, with no atom moved.", "Coordinates of k are in the reciprocal axes of the conventional cell.", "The remaining notes are on the crystal's structure and ground state.", "In an intermetallic compound, boride, carbide or silicide of a transition metal, the gap in r²SCAN can be too wide as well as too narrow."], "caution": "Some of these results are doubtful; see the notes after them.", "values": {"r²SCAN_gap_without_the_coupling_eV": 0.25, "r²SCAN_gap_with_the_coupling_eV": 0.24, "valence_top_at": "Γ", "conduction_bottom_at": "zone-boundary point k = (0.5, 0, 0)", "valence_spin_splitting_meV": 0, "valence_spin_splitting_coefficient_α_eV_Å": 0.25, "conduction_spin_splitting_meV": 0, "conduction_spin_splitting_coefficient_α_eV_Å": "under 0.05"}, "structure": {"cell": {"a": 6.719, "b": 10.271, "c": 10.274, "alpha": 81.73, "beta": 83.77, "gamma": 70.95}, "sites": [["Cu", "1a", 0.0025, 0.0008, -0.0011], ["Ge", "1a", 0.3537, 0.8012, 0.3449], ["Ge", "1a", 0.3541, 0.6704, 0.7226], ["Ge", "1a", 0.3643, 0.2878, 0.852], ["Ge", "1a", 0.486, 0.1821, 0.4218], ["Ge", "1a", 0.4929, 0.5605, 0.2978], ["Ge", "1a", 0.4986, 0.0463, 0.8004], ["Ge", "1a", 0.8581, 0.6127, 0.9139], ["Ge", "1a", 0.8601, 0.3513, 0.6588], ["Ge", "1a", 0.8801, 0.9806, 0.8011], ["Ge", "1a", 0.9755, 0.3707, 0.8706], ["Ge", "1a", 0.9828, 0.1142, 0.605], ["Ge", "1a", 0.9866, 0.5002, 0.486], ["Si", "1a", 0.3584, 0.0408, 0.5968], ["Si", "1a", 0.359, 0.5483, 0.0939], ["Si", "1a", 0.3618, 0.168, 0.2119], ["Si", "1a", 0.3629, 0.4191, 0.4711], ["Si", "1a", 0.4845, 0.4311, 0.6757], ["Si", "1a", 0.4899, 0.8114, 0.5496], ["Si", "1a", 0.5006, 0.312, 0.0503], ["Si", "1a", 0.5027, 0.9304, 0.1684], ["Si", "1a", 0.861, 0.7349, 0.5354], ["Si", "1a", 0.8641, 0.1051, 0.3976], ["Si", "1a", 0.8716, 0.8633, 0.153], ["Si", "1a", 0.8713, 0.4782, 0.2801], ["Si", "1a", 0.9752, 0.8718, 0.36], ["Si", "1a", 0.9745, 0.7547, 0.7368], ["Si", "1a", 0.9838, 0.6295, 0.1183], ["Si", "1a", 0.9862, 0.2481, 0.2291], ["P", "1a", 0.3529, 0.9194, 0.9779], ["P", "1a", 0.4792, 0.6939, 0.9305], ["P", "1a", 0.8644, 0.2235, 0.0376]], "relaxed_in": "r²SCAN", "starting_structure": "a calculated one from the Open Quantum Materials Database"}, "ground_state": {"method": "r²SCAN", "program": "dft", "energy_above_hull_meV_per_atom": 70, "magnetic_order": "none"}, "notes_on_the_results": {"notes": ["r²SCAN's gap with the coupling, 0.24 eV, is well under HSE06's with spin–orbit coupling, 0.58, which can make the spin splittings many times too large.", "Without the coupling, the valence edge at Γ has three levels within 247 meV. With it, the second pair of levels there lies 72 meV lower than the first, and the third 275 meV lower. The closest fit to one threefold level has a split-off energy of 97 meV. That doesn't count as a value, since unrelated levels can fit an energy so far under their spread by chance.", "Without the coupling, the conduction edge isn't a threefold level that lies clear of the other bands, so it gets no split-off energy.", "Spins at the valence edge: the band's two branches lie within 1 meV of each other. Near Γ they part by 2αk, with a linear coefficient α of 0.25 eV Å roughly along [3 2 −1], 0.06 roughly along [3 −2 −1], and next to nothing at right angles to both. The spins keep mostly to one axis, roughly along [3 −2 −1]. Their component along it makes up 97% of their squared length, with each direction of k weighted by its splitting squared. Rashba's pattern makes up 61% of the spins' squared length, with the same weights.", "Spins at the conduction edge: the band's two branches lie within 1 meV of each other. Near the zone-boundary point k = (0.5, 0, 0) they have no splitting that is linear in k, or one with a coefficient under 0.05 eV Å. The fit gives about 0.035, which is too small to be resolved here."]}, "run_times": {"this_property": ["r²SCAN+SOC single point with band energies (32 atoms, 32 k-points, with a search for the band edges over many further k-points): 5.3 min on 16 vCPUs (AMD EPYC)."]}}